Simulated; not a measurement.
{"formula": "Ga2TeSe2", "space_group": "I4_1md", "property": "dielectric response", "method": {"name": "r²SCAN perturbation theory for the field, and r²SCAN+rVV10 finite displacements for the vibrations, at 0 K", "program": "dft", "known_error": "In our tests against measurements, in r²SCAN, electronic permittivities of main-group and closed-shell compounds were typically 4% too high (65 crystals), and static ones under 20 were 4% off (85, mostly measured at room temperature)."}, "notes": ["The indices and the reflectance, at normal incidence, hold well below the gap and above the vibrations, and the polarisability is by Clausius and Mossotti's relation. A single permittivity is a mean over directions, and the single index and the reflectance follow from the mean electronic permittivity. The principal indices are listed lowest first, and the birefringence is their spread.", "Tensors have x along a and y in the plane of a and b, and a Born tensor is that of the atom at its site's listed position, with a row for each direction of the field.", "The listed frequencies are harmonic, at Γ and transverse, with each degenerate set given once. Stability away from Γ wasn't calculated.", "The static permittivity is for a cell that keeps its shape, so it leaves out any part from a piezoelectric strain.", "The values leave out spin–orbit coupling.", "The remaining notes are on the crystal's structure and ground state.", "The gap in r²SCAN+rVV10 is typically 20 to 30% too narrow, by our tests.", "With spin–orbit coupling a gap in r²SCAN+rVV10 is usually too narrow, so it needn't be nearer the real one than the gap without."], "structure": {"cell": {"a": 7.279, "c": 10.676}, "sites": [["Ga", "8b", 0, 0.2252, 0], ["Te", "4a", 0, 0, 0.5994], ["Se", "8b", 0, 0.2496, 0.2255]], "relaxed_in": "r²SCAN+rVV10", "starting_structure": "a calculated one from the Materials Project"}, "values": {"static_permittivity": 8.93, "electronic_permittivity": 6.44, "ionic_permittivity": 2.49, "refractive_index": 2.54, "principal_refractive_indices": [2.474, 2.568, 2.568], "birefringence": 0.094, "reflectance_below_the_gap": 0.189, "electronic_polarisability_Å3_per_formula_unit": 21.8, "static_permittivity_tensor": [[9.51, 0, 0], [0, 9.51, 0], [0, 0, 7.77]], "electronic_permittivity_tensor": [[6.59, 0, 0], [0, 6.59, 0], [0, 0, 6.12]], "born_charges_e": [{"site": "Ga", "mean": 2.35, "tensor": [[1.55, 0, 0], [0, 3.36, 0.18], [0, 0.68, 2.12]]}, {"site": "Te", "mean": -1.24, "tensor": [[-2.15, 0, 0], [0, -0.69, 0], [0, 0, -0.89]]}, {"site": "Se", "mean": -1.72, "tensor": [[-2.01, 0, 0], [0, -1.48, -0.52], [0, -0.58, -1.68]]}], "infrared_active_frequencies_cm-1": [47, 62, 82, 111, 164, 168, 201, 226, 234, 259, 288], "permittivity_that_each_adds": [0.27, 0.04, 0.05, 0.08, 0.02, 0.04, 1.36, 0.37, 0.02, 0.17, 0.07], "other_optical_frequencies_cm-1": [53, 70, 94, 152, 187, 192, 192, 249, 271], "highest_polar_longitudinal_frequency_cm-1": 295}, "ground_state": {"method": "r²SCAN+rVV10", "program": "dft", "energy_above_hull_meV_per_atom": 0, "magnetic_order": "none"}, "notes_on_the_results": {"notes": ["Of the 2.49 that the ions add to the mean permittivity, 1.36 comes from the vibration at 201 cm⁻¹ (kinetic energy 59% Ga and 33% Se), 0.37 from that at 226 cm⁻¹ (56% Se and 44% Ga) and 0.27 from that at 47 cm⁻¹ (85% Te). The polar vibrations' mean frequency, weighted by what each adds and taken over inverse squares, is 114 cm⁻¹.", "The lowest optical vibration's kinetic energy is 85% Te, and the highest one's 74% Ga and 21% Se."]}, "run_times": {"this_property": ["r²SCAN+rVV10 finite-difference Γ-point phonons with their ground state (10 atoms, 75 k-points): 3.1 min on 16 vCPUs (AMD EPYC).", "r²SCAN DFPT permittivity and Born charges with their ground state (10 atoms, 75 k-points, 144-point k-mesh for the field's response in a reduced basis): 3.0 min on 16 vCPUs (AMD EPYC).", "Together these used 99 vCPU-minutes."]}}